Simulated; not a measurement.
{"formula": "Li2AsHS4", "space_group": "Pmn2_1", "property": "spin–orbit splittings at the band edges", "method": {"name": "r²SCAN with spin–orbit coupling", "program": "dft", "known_error": "In our tests on 11 semiconductors with no atom heavier than tellurium, r²SCAN's split-off energies were typically 5% under the measured ones (in Carrier and Wei, arXiv:cond-mat/0403409), while its gaps are usually too narrow, and its spin splittings have had only one test against measurement (Sakano et al., arXiv:1205.3005)."}, "notes": ["The bands, and so the gap, were made self-consistent with spin–orbit coupling, with no atom moved.", "Coordinates of k are in the reciprocal axes of the conventional cell.", "The remaining notes are on the crystal's structure and ground state.", "The gap in r²SCAN is typically 20 to 30% too narrow, by our tests."], "structure": {"cell": {"a": 8.358, "b": 6.437, "c": 6.272}, "sites": [["Li", "4b", 0.2386, 0.1907, 0], ["As", "2a", 0, 0.6778, 0.0296], ["H", "2a", 0, 0.4862, 0.6253], ["S", "2a", 0, 0.3608, 0.1256], ["S", "2a", 0, 0.6935, 0.6568], ["S", "4b", 0.2199, 0.8266, 0.1134]], "relaxed_in": "r²SCAN", "starting_structure": "a calculated one from the Alexandria database"}, "values": {"r²SCAN_gap_without_the_coupling_eV": 2.03, "r²SCAN_gap_with_the_coupling_eV": 2.03, "valence_top_at": "zone-boundary point k = (0, 0.5, 0)", "conduction_bottom_at": "near k = (0, 0, 0.37)", "valence_spin_splitting_meV": 0, "valence_spin_splitting_coefficient_α_eV_Å": "under 0.05", "conduction_spin_splitting_meV": 0}, "ground_state": {"method": "r²SCAN", "program": "dft", "energy_above_hull_meV_per_atom": 52, "magnetic_order": "none"}, "notes_on_the_results": {"notes": ["Without the coupling, neither edge is a threefold level that lies clear of the other bands, so no split-off energy is given.", "Spins at the valence edge: the band's two branches lie within 1 meV of each other. Near the zone-boundary point k = (0, 0.5, 0) they have no splitting that is linear in k, or one with a coefficient under 0.05 eV Å. The fit gives about 0.026, which is too small to be resolved here.", "Spins at the conduction edge: the band's two branches lie within 1 meV of each other. The edge lies 0.125 Å⁻¹ from the zone-boundary point k = (0, 0, 0.5), where time reversal makes them meet, and 105 meV lower than the band there. That is more than the splitting, so the edge has been moved by something else, and no linear coefficient describes it."]}, "run_times": {"this_property": ["r²SCAN+SOC single point with band energies (16 atoms, 36 k-points, with a search for the band edges over many further k-points): 43 s on 16 vCPUs (Intel Xeon)."]}}